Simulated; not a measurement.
{"material": "Pm-3m ZrRh₃(100) on Pnma SrRuO₃(010)", "family": "joints between two conductors", "design": {"substrate": "SrRuO3", "film": "ZrRh3", "fit": 1}, "method": "One abrupt interface between two stoichiometric slabs in vacuum, at 0 K, with the film strained to the substrate. Each crystal was relaxed beforehand in r²SCAN+rVV10 in VASP. The learned potential PET-MAD ranked its faces and endings, and with D3 chose the arrangement, and but for a ferromagnet set the film's thinning and inner displacements and each slab's far face, which DFT holds as they are. r²SCAN+rVV10 in our DFT code (PAW, 480 eV, dipole correction) relaxed up to 6 Å on each side of the interface, and the same atoms of each slab alone, for up to three pairs of endings. The values are those of the pair with the highest work of separation less what its two cuts cost in the potential.", "check_against_measurements": {"summary": "The works were compared with published values for 30 pairs. The 6 pairs of solid elements, whose values rest on estimated surface energies, were 0.27 J/m² off (root mean square), but the 24 of a metal on a carbide, nitride or boride, mostly measured as liquid drops and then raised by 28% (the median by which the solid metals' calculated surface energies exceed their liquids' measured surface tensions), were 1.3 J/m² too high on average, and their differences hardly beat predicting none (1.15 against 1.26 J/m²). The work functions of 41 faces, nearly all of elements, were 0.31 eV off, and 0.11 eV too low on average. Works between other compounds, and the distance, are unchecked. About a fifth of the library was added after this comparison: most of its magnets, ordered alloys and semimetals, every crystal of over 24 atoms, and those with Pr, Nd or a noble gas.", "properties": {"work of separation": {"bar": "missed, with an error in a change of 1.18 J/m², against a bar of 0.45 and 1.44 for predicting no change", "least_change_taken_as_resolved": "1.45 J/m²"}, "contact potential": {"bar": "missed, with an error in a change of 0.41 eV, against a bar of 0.30 and 0.82 for predicting no change", "least_change_taken_as_resolved": "0.45 eV"}}}, "known_limit": "Where a line on other endings gives only their values, their warnings weren't printed. Such an ending may have a field, charge in its bands, next to no gap or rearranged atoms, as about half of those in a test of junctions did.", "warnings": ["Nothing tests whether the two crystals would react, or whether this interface could be grown. Other faces, endings or oxygen contents can give very different values."], "substrate": {"formula": "SrRuO3", "space_group": "Pnma", "lattice_lengths_A": [5.531, 7.848, 5.568], "face": "(010)", "cells_in_the_ending": 1, "outer_planes_before_relaxing": "Ru₂O₂, O₂ at 0.5 Å, Sr₂O₂ at 2.2 Å", "bare_work_function_eV": 4.78}, "film": {"formula": "ZrRh3", "space_group": "Pm-3m", "lattice_lengths_A": [3.922, 3.922, 3.922], "face": "(100)", "cells_in_the_ending": 1, "outer_planes_before_relaxing": "ZrRh, Rh₂ at 2.0 Å", "bare_work_function_eV": 4.56}, "fit": "2 cells of ZrRh₃(100) on 1 of SrRuO₃(010), with [01-1] along [100], in 30.8 Å² and 54 atoms; the film is strained by +0.4% and −0.3% in the plane and +0.1% along its normal", "values": {"work_of_separation_J_per_m2": 4.25, "shortest_distance_across_A": 1.96, "contact_potential_eV": -0.22}, "standard_errors": {}, "definitions": {"work_of_separation_J_per_m2": "The energy to part the interface into two relaxed slabs, with the film still strained.", "shortest_distance_across_A": "The shortest distance between an atom of the substrate and one of the film.", "contact_potential_eV": "The film's work function less the substrate's, on the bare faces that join."}, "search": ["the learned potential PET-MAD, with D3's dispersion, relaxed 32 placings of 4 pairs of endings, and has a work of separation of 4.50 J/m² for this one", "SrRuO₃ ends, before relaxing and in one cell of its face, in Ru₂O₂, O₂ at 0.5 Å, Sr₂O₂ at 2.2 Å", "ZrRh₃ ends, before relaxing and in one cell of its face, in ZrRh, Rh₂ at 2.0 Å", "in the search, ferromagnetic SrRuO₃ kept its bulk's structure throughout"], "other_endings": ["in the same DFT with ZrRh₃ ending in Rh₂, ZrRh at 2.0 Å, which ranks 1.03 J/m² behind: contact potential +0.03 eV and work of separation 3.22 J/m²"], "bonding": "shortest distance across 1.96 Å (Rh–O, the film's atom first); contacts within 1.17 times their covalent radii and 0.7 Å of both atoms' shortest: Rh–O 6.5 per nm² at 1.96–1.99 Å, Zr–O 6.5 per nm² at 2.03–2.08 Å", "structure": {"cell_A": [[5.532, 0.0, 0.0], [0.0, 5.568, 0.0], [0.0, 0.0, 34.56]], "symbols": "Sr Sr O O O O Ru Ru O O Sr Sr O O O O Ru Ru O O Sr Sr O O O O Ru Ru O O Rh Rh Zr Rh Rh Rh Zr Rh Rh Rh Zr Rh Rh Rh Zr Rh Rh Rh Zr Rh Rh Rh Zr Rh", "substrate_atoms": 30, "positions_from_the_learned_potential_A": [[5.41, 2.77, 6.52], [2.64, 0.02, 6.52], [2.79, 3.09, 6.52], [0.02, 5.26, 6.52], [3.99, 1.23, 8.26], [1.22, 1.55, 8.26], [0.0, 0.0, 8.48], [2.77, 2.78, 8.48], [1.54, 4.34, 8.71], [4.31, 4.01, 8.71], [0.12, 2.8, 10.44], [2.89, 5.55, 10.44], [2.75, 2.48, 10.44], [5.51, 0.31, 10.44], [4.31, 4.01, 12.18], [1.54, 4.34, 12.18], [2.77, 2.78, 12.41], [0.0, 0.0, 12.41], [1.22, 1.55, 12.63], [3.99, 1.23, 12.63], [5.41, 2.77, 14.37], [2.64, 0.02, 14.37], [2.79, 3.09, 14.37], [0.02, 5.26, 14.37], [3.99, 1.23, 16.1], [1.22, 1.55, 16.1], [0.0, 0.0, 16.33], [2.77, 2.78, 16.33], [1.54, 4.34, 16.56], [4.31, 4.01, 16.56], [2.74, 5.56, 28.04], [5.51, 5.56, 28.04], [1.36, 1.39, 26.19], [1.36, 4.17, 26.22], [2.74, 5.56, 24.25], [5.51, 5.56, 24.25], [1.36, 1.39, 22.32], [1.36, 4.17, 22.29], [2.74, 0.04, 20.35], [5.52, 0.03, 20.34], [1.3, 1.45, 18.3], [1.4, 4.21, 18.49], [5.51, 2.78, 28.04], [2.75, 2.78, 28.04], [4.13, 4.17, 26.19], [4.13, 1.39, 26.22], [5.51, 2.78, 24.25], [2.74, 2.78, 24.25], [4.12, 4.17, 22.29], [4.13, 1.39, 22.3], [5.52, 2.74, 20.35], [2.73, 2.74, 20.34], [4.16, 4.13, 18.54], [4.07, 1.33, 18.26]], "relaxed_positions_A": [[5.41, 2.77, 6.52], [2.64, 0.02, 6.52], [2.79, 3.09, 6.52], [0.02, 5.26, 6.52], [3.99, 1.23, 8.26], [1.22, 1.55, 8.26], [0.0, 0.0, 8.48], [2.77, 2.78, 8.48], [1.54, 4.34, 8.71], [4.31, 4.01, 8.71], [0.12, 2.8, 10.44], [2.89, 5.55, 10.44], [2.75, 2.48, 10.44], [5.51, 0.31, 10.44], [4.31, 4.01, 12.17], [1.55, 4.35, 12.18], [2.76, 2.78, 12.39], [0.0, 0.01, 12.39], [1.22, 1.56, 12.63], [3.99, 1.23, 12.64], [5.42, 2.79, 14.35], [2.65, 0.0, 14.34], [2.8, 3.06, 14.35], [0.02, 5.3, 14.35], [3.79, 1.07, 16.37], [1.04, 1.71, 16.32], [-0.03, -0.01, 16.38], [2.74, 2.81, 16.39], [1.73, 4.56, 16.5], [4.45, 3.85, 16.48], [2.74, 5.55, 28.06], [5.51, 5.55, 28.06], [1.36, 1.38, 26.21], [1.35, 4.16, 26.24], [2.74, 5.55, 24.27], [5.5, 5.55, 24.27], [1.36, 1.37, 22.32], [1.36, 4.16, 22.32], [2.73, -0.0, 20.38], [5.51, -0.0, 20.33], [1.26, 1.46, 18.38], [1.42, 4.22, 18.41], [5.5, 2.76, 28.06], [2.74, 2.76, 28.06], [4.12, 4.16, 26.21], [4.12, 1.37, 26.24], [5.5, 2.77, 24.27], [2.74, 2.77, 24.27], [4.12, 4.16, 22.31], [4.12, 1.37, 22.33], [5.51, 2.75, 20.37], [2.73, 2.75, 20.33], [4.2, 4.08, 18.48], [4.04, 1.3, 18.33]], "largest_force_eV_per_A": 0.074}, "run_times": ["structure search with the learned potential PET-MAD and D3 (54 atoms): 131 s on 16 vCPUs (AMD EPYC).", "r²SCAN+rVV10 relaxation of a slab in our DFT code, 5 runs (24 to 54 atoms): 36 to 1,145 s each on 16 vCPUs (AMD EPYC, Intel Xeon).", "r²SCAN+rVV10 single point of a slab in our DFT code, 5 runs (24 to 54 atoms): 14 to 268 s each on 16 vCPUs (AMD EPYC, Intel Xeon)."]}